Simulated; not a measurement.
{"formula": "RbLiZrTe3", "space_group": "P2_1/m", "property": "orbital make-up of the electronic states", "method": {"name": "r²SCAN+rVV10, with Löwdin's projections of the states", "program": "our DFT code", "known_error": "In our tests on 61 crystals, our DFT code and VASP agreed within 0.05 eV on a centre and 1 point on a share nine times in ten, but another choice of orbitals often changes a share by 10 to 60% of itself, and typically moves a centre by 0.1 eV, or by 0.3 for an early metal's d and 0.7 for a metal's p."}, "notes": ["Our DFT code projects the states on free atoms' orbitals, made orthogonal by Löwdin's method, and our own script averages over energy, so counts and shares are approximate.", "A shell's centre is the mean energy of the middle 80% of its filled states, over all its element's atoms, and its marks are the means around their 10% and 90% points. Its count includes its share of the bonds, so a formally empty shell has one too.", "Energies are from the valence-band top, and states are counted down to −17 eV. A shell may have gaps between its marks, so its centre is a mean and needn't be a level. Weight in a distant band can pull a mark far out, and the centre too.", "The shares of the highest filled and the lowest empty state are means over any states that are degenerate with them. Those within 0.3 eV can differ, since a flatter band nearby can outweigh that state.", "The rest of the states lies in shells that aren't named, such as most elements' outer s, or in no orbital, as between the atoms. Most metals' empty p shells aren't projected on, so their neighbours' counts and shares take in part of that weight.", "These states are calculated without spin–orbit coupling, which would split Rb 4p and Te 5p.", "The remaining notes are on the crystal's structure and ground state.", "Without spin–orbit coupling, a narrow gap in r²SCAN+rVV10 of a compound of Sb, Te, Hg or Tl can be too wide as well as too narrow.", "With spin–orbit coupling a gap in r²SCAN+rVV10 is usually too narrow, so it needn't be nearer the real one than the gap without."], "values": {"filled_shells": {"Rb 4p": {"electrons_per_atom": 6.0, "centre_eV": -11.38, "lower_mark_eV": -11.6, "upper_mark_eV": -10.9}, "Zr 4d": {"electrons_per_atom": 2.7, "centre_eV": null, "lower_mark_eV": null, "upper_mark_eV": -1.2}, "Te 5s": {"electrons_per_atom": 1.8, "centre_eV": -10.48, "lower_mark_eV": -11.3, "upper_mark_eV": -9.3}, "Te 5p": {"electrons_per_atom": 4.8, "centre_eV": -2.04, "lower_mark_eV": -3.4, "upper_mark_eV": -0.8}}, "shares_within_0.3_eV_of_the_valence_band_top_percent": {"Te 5p": 91, "Zr 4d": 6, "the rest": 3}, "shares_within_0.3_eV_of_the_conduction_band_bottom_percent": {"Zr 4d": 79, "Te 5p": 11, "Te 5s": 1, "the rest": 8}, "shares_of_the_highest_filled_state_percent": {"Te 5p": 93, "Zr 4d": 5, "the rest": 1}, "shares_of_the_lowest_empty_state_percent": {"Zr 4d": 80, "Te 5p": 8, "Te 5s": 2, "the rest": 10}}, "structure": {"cell": {"a": 9.44, "b": 4.264, "c": 10.394, "beta": 109.81}, "sites": [["Rb", "2e", 0.2247, 0.25, 0.2653], ["Li", "2e", 0.0767, 0.25, 0.6026], ["Zr", "2e", 0.684, 0.25, 0.1568], ["Te", "2e", 0.118, 0.25, 0.8752], ["Te", "2e", 0.5365, 0.25, 0.8537], ["Te", "2e", 0.7694, 0.25, 0.4451]], "relaxed_in": "r²SCAN+rVV10", "starting_structure": "a calculated one from the Alexandria database"}, "ground_state": {"method": "r²SCAN+rVV10", "program": "our DFT code", "energy_above_hull_meV_per_atom": 0, "magnetic_order": "none"}, "notes_on_the_results": {"notes": ["Part of Zr 4d lies far down, among the s bands, which pull its lower mark down to −6.9 eV, and can pull its centre too, which comes out at −2.52 eV, so neither is given as a value.", "The highest energy at which Rb 4p holds most of the states is −11.06 eV, with no empty range between that and the next filled states."]}, "run_times": {"this_property": ["Our DFT code, r²SCAN+rVV10 single point with density of states (12 atoms, 84 k-points, 546-point k-mesh for the density of states): 42 s on 16 vCPUs (AMD EPYC)."]}}